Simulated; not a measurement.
{"formula": "Mg2VBr6", "space_group": "C2/m", "property": "effective masses", "method": {"name": "r²SCAN+U+rVV10 without spin–orbit coupling or phonons, as the bare bands' conductivity masses, averaged over each edge's carriers at 300 K", "program": "The DFT code and BoltzTraP2 26.3.1"}, "notes": ["A carrier's mass is the harmonic mean over directions.", "The distance to the next band is the least at one k-point, among the states within 0.1 eV of the edge.", "The moments are held in their order, which a real crystal may have lost at 300 K. Another order, even of nearly the same energy, can halve or double a heavy mass.", "Values are capped at 50 mₑ. A heavier mass is only rough, and the interpolation's noise can make it far too light.", "These masses can depend strongly on the U, and with the same U two codes differed by a quarter in one of our tests. Real carriers in such a crystal may hop as small polarons, which are left out.", "The remaining notes are on the crystal's structure and ground state.", "In our tests on five chlorides and bromides, the gap in r²SCAN with a U was up to 1.5 eV too narrow.", "r²SCAN+U+rVV10 can choose the wrong magnetic order, or give one to a crystal that really has none."], "caution": "Some of these results are doubtful; see the notes after them.", "structure": {"cell": {"a": 16.679, "b": 3.806, "c": 7.66, "beta": 103.52}, "sites": [["Mg", "4i", 0.3336, 0, 0.6671], ["V", "2a", 0, 0, 0], ["Br", "4i", 0.1634, 0, 0.0879], ["Br", "4i", 0.1689, 0, 0.5779], ["Br", "4i", 0.498, 0, 0.7573]], "relaxed_in": "r²SCAN+U+rVV10 (U = 1 eV on V)", "starting_structure": "a calculated one from the Alexandria database"}, "values": {"electron_mass_mₑ": 5.0, "electron_masses_by_direction_mₑ": {"along b": 1.8, "at 16° from [101]": 42, "at 26° from [10−1]": "over 50"}, "electron_mass_within_layers_mₑ": 3.4, "electron_density_of_states_mass_mₑ": 10, "effective_density_of_conduction_states_at_300_K_per_cm3": 8.5e+20, "distance_to_the_next_conduction_band_of_its_spin_eV": 0.01, "hole_mass_mₑ": 13, "hole_masses_by_direction_mₑ": {"along b": 4.8, "normal to the ab plane": "over 50", "along a": "over 50"}, "hole_mass_within_layers_mₑ": 9.2, "hole_density_of_states_mass_mₑ": 15, "effective_density_of_valence_states_at_300_K_per_cm3": 1.5e+21, "distance_to_the_next_valence_band_of_its_spin_eV": 0.0}, "ground_state": {"method": "r²SCAN+U+rVV10", "program": "dft", "energy_above_hull_meV_per_atom": 0, "magnetic_order": "antiferromagnetic"}, "notes_on_the_results": {"notes": ["Electrons: 1.75 mₑ along b, 42.1 at 16° from [101] and 140 at 26° from [10−1], with a harmonic mean of 4.98. Within the layers the mass runs from 1.75 mₑ along b to 42.4 at 22° from [101], with a harmonic mean of 3.36. Their density-of-states mass, with all bands and valleys, is 10.5 mₑ. At the edge's own wavevector, the next band of its spin lies 0.21 eV higher. Among the states within 0.1 eV of the edge, that vertical distance falls to about 0.01 eV.", "Holes: 4.83 mₑ along b, 77 normal to the ab plane and 100 along a, with a harmonic mean of 13.1. Within the layers the mass runs from 4.83 mₑ along b to 87 at 22° from [101], with a harmonic mean of 9.15, or 8.81 with the heavier counted as 50. Their density-of-states mass, with all bands and valleys, is 15.4 mₑ. At the edge's own wavevector, the next band of its spin lies 0.06 eV lower. Among the states within 0.1 eV of the edge, that vertical distance falls to zero.", "The magnetic cell is twice as large as the crystal's primitive cell. That folds the bands, so the next band can be the same one, brought from another wavevector.", "A check of the slopes at some points suggests that the interpolation makes the holes about 12% too heavy."], "on_the_method": {"known_error": "We have no test on magnets or on bands as narrow as its electrons' and holes', whose masses depend strongly on the functional and the U, and whose real carriers often hop as small polarons."}}, "run_times": {"this_property": ["r²SCAN+U+rVV10 single point with band energies, 5 runs (18 atoms, 96 k-points, spin-polarised): from 32 s (bands at 62 k-points) to 2.5 min (bands at 320 k-points) on 16 vCPUs (Intel Xeon), summing to 7.8 min.", "BoltzTraP2, band interpolation and Boltzmann transport (18 atoms, 10 bands, 390 irreducible k-points): 6 s on 4 vCPUs (AMD EPYC).", "Together these used 2.1 vCPU-hours."]}}